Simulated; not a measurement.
{"formula": "Ba2CdIrO6", "space_group": "Fm-3m", "property": "band gap", "method": {"name": "HSE06, without phonons or spin–orbit coupling", "program": "dft", "known_error": "In our one test on a magnet of a 4d or 5d metal HSE06's gap was about 2 eV wider than the measured one, and in 44 magnetic insulators of 3d metals it missed by 0.7 eV on average."}, "notes": ["Whether the gap is direct is judged in the zone of the magnetic cell, which is twice as large as the crystal's primitive cell and folds its bands.", "Spin–orbit coupling, which is left out, may change this gap.", "The remaining notes are on the crystal's structure and ground state.", "The magnetic orders were compared without spin–orbit coupling, which is strong on Ir, and can change which is lowest.", "r²SCAN can choose the wrong magnetic order, or give one to a crystal that really has none."], "values": {"band_gap_eV": 2.04, "gap_type": "indirect", "least_direct_gap_eV": 2.16, "band_gap_with_spin_orbit_eV": null}, "structure": {"cell": {"a": 8.332}, "sites": [["Ba", "8c", 0.25, 0.25, 0.25], ["Cd", "4a", 0, 0, 0], ["Ir", "4b", 0.5, 0.5, 0.5], ["O", "24e", 0.2685, 0, 0]], "relaxed_in": "r²SCAN", "starting_structure": "a calculated one from the Alexandria database"}, "ground_state": {"method": "r²SCAN", "program": "dft", "energy_above_hull_meV_per_atom": 0, "band_gap_eV": 0.86, "band_gap_with_spin_orbit_eV": 0.68, "magnetic_order": "antiferromagnetic"}, "notes_on_the_results": {"notes": ["HSE06 with spin–orbit coupling isn't set up here for magnets. The change that the coupling makes in r²SCAN would leave a gap of 1.87 eV, but what it does to this partly filled shell there needn't hold in HSE06."]}, "run_times": {"this_property": ["HSE06 single point with band energies (20 atoms, 32 k-points, bands at 1 k-point, spin-polarised): 15 s on 16 vCPUs (AMD EPYC)."]}}